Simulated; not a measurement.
{"formula": "AgGaGeS4", "space_group": "I-4", "property": "point defect", "of": {"defect": "Pr on Ag's site"}, "method": {"name": "HSE06 supercell at one k-point, with the atoms held where r²SCAN left them after a search in PBEsol, and corrected for its size, with the 4f electrons of Pr held in the core, as many as Pr³⁺ has", "program": "VASP 6.6.1, with our DFT code for the band gap and the permittivities, and pydefect 0.10.1 for the correction", "known_error": "This sort of defect wasn't checked systematically, but donors' levels deeper than 0.1 eV were 0.3 eV from measured ones on average, and anion vacancies' 0.5 eV; any level at which the 4f shell of Pr gains or loses an electron is missing, and so is any charge that needs one."}, "notes": ["Charges from +2 to −4 were calculated, in a supercell of 56 atoms whose images lie 11.5 Å apart. There, at one mean-value k-point, away from Γ, VASP relaxed 29 defect structures with PBEsol, and then, with r²SCAN, the best at each charge that the defect held. A relaxation stops, often at its first step in the second functional, once it is predicted to gain under 4 meV more in the first or 8 meV in the second, and that gain is counted. One that runs out of steps may have up to 50 meV left. The size correction (after Kumagai and Oba) uses a static permittivity of 8.4 to 8.8 by axis.", "VASP then ran HSE06 on six of the defect's structures and on the perfect cell, with the atoms held. Those are the states that were stable in r²SCAN or might become so, and the hybrid hasn't tested any other charge. The valence-band top is the perfect cell's highest level, moved by r²SCAN's step from its k-point to the true top, and the gap of 3.1 eV is HSE06's by our DFT code.", "Only the nearest neighbours are listed, so longer bonds may be left out.", "The remaining notes are on the crystal's structure and ground state.", "r²SCAN puts Cu's and Ag's filled d levels too high, so such a compound's gap is typically 0.6 to 1.1 eV too narrow, and can close."], "caution": "Some of these results are doubtful; see the notes after them.", "values": {"host_band_gap_eV": 3.07, "stable_charges": [2, 0, -2], "transition_levels": [{"charges": "+2/0", "above_valence_band_eV": 1.6, "below_conduction_band_eV": 1.47}, {"charges": "0/-2", "above_valence_band_eV": 2.61, "below_conduction_band_eV": 0.46}]}, "structure": {"cell": {"a": 5.737, "c": 9.675}, "sites": [["Ag", "2a", 0, 0, 0], ["Ga", "2b", 0, 0, 0.5], ["Ge", "2c", 0, 0.5, 0.25], ["S", "8g", 0.2187, 0.2435, 0.3646]], "relaxed_in": "r²SCAN", "starting_structure": "a calculated one from the Alexandria database"}, "ground_state": {"method": "r²SCAN", "program": "our DFT code", "energy_above_hull_meV_per_atom": 0, "magnetic_order": "none"}, "notes_on_the_results": {"notes": ["As the Fermi level rises through the gap, the defect's charge goes from +2 to 0, then −2. (+2/0) lies 1.60 eV above the valence-band top and 1.47 eV below the conduction-band bottom. It takes more than one electron at once (negative U), and there the charge +1 lies 0.34 eV higher. (0/−2) lies 2.61 eV above the valence-band top and 0.46 eV below the conduction-band bottom. It takes more than one electron at once (negative U), and there the charge −1 lies 0.18 eV higher.", "Counting from the valence-band top, the study from r²SCAN's energies, in the same gap, has (+2/0) at 1.53 eV; (0/−2) at 2.51 eV.", "At a charge of +2, it has 5 S at 2.70 to 3.28 Å, where Ag had 4 S at 2.55 Å, and lies 0.5 Å off the site. At a charge of 0, it has 5 S at 2.59 to 3.05 Å and 1 Ge at 2.99 Å, where Ag had 4 S at 2.55 Å, and lies 0.9 Å off the site, and one S atom has moved 1.0 Å off its site. At a charge of −2, it has 5 S at 2.64 to 3.18 Å and 1 Ge at 3.01 Å, where Ag had 4 S at 2.55 Å, and lies 1.0 Å off the site, and 3 S atoms have moved 0.8 to 1.0 Å off their sites.", "At a charge of −2 and −4 at least one starting structure didn't settle, or rearranged the whole cell, and is left out. The 4f electrons of Pr are held in the core, so any band edge, level or trapping that they would bring is left out.", "HSE06 often makes so wide a gap too narrow, by a few tenths of an eV or, in the widest, by over 2 eV, so levels may lie further from one edge or both than is given, and one just inside the true gap may be missed.", "The remaining notes are on the crystal's structure and ground state.", "Learned potentials relaxed some other structures of this formula and put them higher, and DFT didn't calculate them, so one may still be lower."]}, "run_times": {"this_property": ["Our DFT code, r²SCAN single point (7 atoms, 4×4×4 k-mesh): 5 s on 4 vCPUs (AMD EPYC).", "Our DFT code, HSE06 single point with band energies (7 atoms, 4×4×4 k-mesh, bands at 3 k-points): 47 s on 16 vCPUs (AMD EPYC).", "Our DFT code, r²SCAN single point with band energies (7 atoms, 5×5×5 k-mesh, bands at 4 k-points): 8 s on 4 vCPUs (AMD EPYC).", "Our DFT code, r²SCAN DFPT Γ-point phonons, permittivity and Born charges with their ground state (7 atoms, 5×5×5 k-mesh, further k-points of its own for the field's response): 24 s on 16 vCPUs (AMD EPYC).", "pydefect, finite-size charge corrections, 35 runs: 2 to 3 s each on 4 vCPUs, summing to 74 s.", "Its runs, timed or not, include those on the perfect crystal, and the semilocal search for the defect's structures."]}}